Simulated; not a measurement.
{"layers_of": "NH2", "formula": "H2N", "series": "Only the coverage changes.", "face": "CoSi₂(110)", "about": "Part of a network of reactions for the thermal atomic layer deposition of CoSi2 on itself. The slab was cut from the crystal at rev-vdW-DF2's lattice (a = 5.349 Å), and is 7.6 Å thick, with its lowest 60% of atoms held and Co and Si outermost. In rev-vdW-DF2 its surface energy is 16% above that of the lowest face that was tried, (111), at chemical potentials midway between those of the film's equilibria with its two neighbouring solids. In rev-vdW-DF2's tests of this slab with Cl, CO and an adatom, a finer k-mesh than the energies' moved an energy of adsorption by up to 0.03 eV (1.8%), a wider cell (where the site was the same) by 0.02 eV (1.3%), and more held layers by 0.03 eV (1.8%), where the percentages are of those energies' mean size.", "method": "Plane-wave PAW DFT in our DFT code. rev-vdW-DF2 made the structures and vibrations, from starts that learned potentials proposed, and r²SCAN+rVV10, optB88-vdW and RPBE are single points on those structures. optB88-vdW is close kin to rev-vdW-DF2, so their agreement shows little. RPBE has no dispersion, so it binds large fragments too weakly, to the slab and to each other. A star marks what is adsorbed. Energies are electronic, with no zero-point energy unless they say so. PET-MAD ran with D3 dispersion. The slab is Co30Si60, with its lowest 54 atoms held, in a cell of 1.21 nm² by 25 Å, with a dipole correction. Its k-mesh is 2×2 shifted for structures and 3×3 shifted for energies, which are extrapolated from a Gaussian smearing of 0.2 eV. Each energy had a search for lower electronic states. rev-vdW-DF2's also tested for a magnet, and the other methods have spin only where it found one. Each layer is the lowest that was found with every copy whole and touching the slab, and with no atom of the slab over about 1.8 Å from its site. It has to repeat with the cell, so an order that doesn't fit is missed. Copies may not come within bonding distance, of about 1.25 single bonds, except by metal, Si or B atoms, or as bare P. Nothing here tests a layer against breaking up, or against a compound of the film.", "known_errors": ["Against 9 binding energies of H, O and small molecules on Ru, Rh and Ir, derived from measurements, the mean absolute error was 0.33 eV (29% of the mean size) in rev-vdW-DF2, 0.49 (43%) in r²SCAN+rVV10, 0.33 (29%) in optB88-vdW and 0.29 (25%) in RPBE. In rev-vdW-DF2, all of them were too strong. RPBE's error is mostly that of NH₃ and two alkanes, which it binds too weakly or not at all. In rev-vdW-DF2, 7 differences between them of over 0.2 eV (0.61 on average) were 25% off, and 100% had the right sign. So rev-vdW-DF2 missed our pass mark (0.2 eV and 25%, with differences under 50% off and 85% right in sign). Trends between faces are barely tested. No measured case had a halogen, a precursor or a large ligand, or was on Mo or a compound.", "Against the 7 densest layers seen in vacuum on Ru and Rh, the mean absolute error was 0.10 of a layer (17% of the mean size) in rev-vdW-DF2, 0.14 (23%) in r²SCAN+rVV10, 0.10 (17%) in optB88-vdW and 0.08 (14%) in RPBE. Ours end where one more molecule binds by under 30 kT, partly at assumed temperatures, and Cl's and Br's were 56% and 31% too dense in rev-vdW-DF2, though slow sticking may limit the measured ones. Against 2 measured falls of binding with coverage on Ru, the mean absolute error was 0.18 eV (41% of the mean size) in rev-vdW-DF2, 0.15 (34%) in r²SCAN+rVV10, 0.18 (40%) in optB88-vdW and 0.07 (16%) in RPBE. So rev-vdW-DF2 met our pass mark (20% in the layers, and 0.2 eV and 50% in the falls). No measured case was of a large ligand, or on Mo or a compound.", "For 42 random fragments and faces, a search twice as long from another seed differed by 0.010 eV a copy on average over 216 counts (4% of their mean change with coverage), and 0.24 at worst, where no atom of the slab had moved by over 0.8 Å. Where one had, it was 0.037 eV a copy on average over 69 counts (11% of their mean change with coverage), and 0.23 at worst.", "In 54 random cases with no spin in the narrower cells, VASP's r²SCAN+rVV10 gave the changes in a copy's mean energy with coverage within 0.011 eV of this program's on average (2.4% of their mean size), and 0.05 eV at worst."], "search": "At each count the learned potential PET-MAD began 80 to 112 relaxations, of ordered and random arrangements and of changes to the lowest. Another learned potential also ranked the lowest, with short anneals. DFT relaxed up to 4 of each count, and a lower one may exist.", "reaction": "NH3(g) → NH2* + 0.5 H2(g)", "how_to_read": "A further copy's energy is the mean for those added since the row before. Structures have z from the clean slab's highest atom. Distances between copies leave out H. Only the last listed copy vibrates, with everything else still, and it needn't be a typical one.", "clean_face_in_rev-vdW-DF2": {"sides_Å": [[11.35, 0.0], [-3.78, 10.7]], "repeats_of_its_smallest_cell": 6, "work_function_eV": 5.09, "highest_atoms_Å": "Co 0.63 6.24 -1.92; Co 5.67 8.02 -1.92; Co 1.89 2.67 -1.93; Co 6.94 4.46 -1.93; Co -0.63 9.81 -1.93; Co 8.20 0.89 -1.92; Si 1.27 8.47 -1.87; Si 6.31 10.26 -1.87; Si 2.53 4.91 -1.87; Si 7.57 6.69 -1.87; Si 3.79 1.34 -1.87; Si 8.84 3.12 -1.87; Si -1.27 7.58 -1.87; Si 3.77 9.36 -1.87; Si -0.01 4.01 -1.87; Si 5.03 5.79 -1.87; Si 1.25 0.44 -1.87; Si 6.29 2.23 -1.87; Co -2.52 7.13 0.00; Co 2.52 8.92 0.00; Co -1.26 3.57 0.00; Co 3.78 5.35 0.00; Co 0.00 0.00 0.00; Co 5.04 1.78 0.00; Si -0.63 5.80 -0.04; Si 4.41 7.58 -0.04; Si 0.64 2.23 -0.03; Si 5.68 4.01 -0.04; Si -1.88 9.37 -0.03; Si 6.94 0.45 -0.04; Si 1.89 6.68 -0.04; Si 6.93 8.47 -0.04; Si 3.15 3.12 -0.03; Si 8.19 4.90 -0.03; Si 0.62 10.25 -0.03; Si 9.45 1.33 -0.04"}, "layers": [{"copies": 1, "per_nm²": 0.8, "each_further_copy_eV": {"rev-vdW-DF2": -1.04, "r²SCAN+rVV10": -1.17, "optB88-vdW": -1.06, "RPBE": -0.58, "range": "0.59 eV, 61% of their mean size (0.13 eV without RPBE)", "signs": "agree"}, "in_rev-vdW-DF2": {"copies_by_their_bonds": {"N to 2 Si": 1}, "bonds_to_the_slab_Å": {"N–Si": "1.93"}, "mean_bader_charge_e": -0.76, "work_function_eV": 4.62, "largest_move_of_a_slab_atom_Å": 0.07, "the_last_copy's_wavenumbers_cm-1": "142 326 453 575 822 876 1481 3299 3393", "structure_Å": "N 0.63 6.24 1.26; H 0.35 7.03 1.86; H 0.91 5.45 1.86"}}, {"copies": 4, "per_nm²": 3.3, "each_further_copy_eV": {"rev-vdW-DF2": -0.91, "r²SCAN+rVV10": -1.14, "optB88-vdW": -0.89, "RPBE": -0.4, "range": "0.74 eV, 89% of their mean size (0.25 eV without RPBE)", "signs": "agree"}, "mean_of_all_copies_eV": {"rev-vdW-DF2": -0.94, "r²SCAN+rVV10": -1.14, "optB88-vdW": -0.93, "RPBE": -0.44}, "in_rev-vdW-DF2": {"copies_by_their_bonds": {"N to 1 Co and 1 Si": 4}, "bonds_to_the_slab_Å": {"N–Co": "2.04 to 2.08", "N–Si": "1.81"}, "to_the_nearest_other_copy_Å": "3.51 to 5.39", "mean_bader_charge_e": -0.66, "work_function_eV": 3.63, "largest_move_of_a_slab_atom_Å": 0.14, "the_last_copy's_wavenumbers_cm-1": "189 303 553 651 710 776 1500 3331 3441", "structure_Å": "N 7.36 7.53 1.37; H 7.68 8.02 2.21; H 6.72 6.76 1.62; N 0.27 3.21 1.39; H 0.91 3.97 1.62; H -0.03 2.72 2.23; N 4.00 8.56 1.37; H 3.67 8.08 2.21; H 4.65 9.31 1.61; N 6.53 1.42 1.38; H 6.19 0.92 2.21; H 7.18 2.17 1.64"}}, {"copies": 6, "per_nm²": 4.9, "each_further_copy_eV": {"rev-vdW-DF2": -0.82, "r²SCAN+rVV10": -1.07, "optB88-vdW": -0.81, "RPBE": -0.28, "range": "0.79 eV, 106% of their mean size (0.26 eV without RPBE)", "signs": "agree"}, "mean_of_all_copies_eV": {"rev-vdW-DF2": -0.9, "r²SCAN+rVV10": -1.12, "optB88-vdW": -0.89, "RPBE": -0.39}, "in_rev-vdW-DF2": {"copies_by_their_bonds": {"N to 1 Co and 1 Si": 6}, "bonds_to_the_slab_Å": {"N–Co": "2.06 to 2.07", "N–Si": "1.80 to 1.82"}, "to_the_nearest_other_copy_Å": "3.21 to 3.40", "mean_bader_charge_e": -0.67, "work_function_eV": 3.13, "largest_move_of_a_slab_atom_Å": 0.15, "the_last_copy's_wavenumbers_cm-1": "189 309 557 660 693 772 1497 3324 3438", "structure_Å": "N 7.29 7.60 1.39; H 7.58 8.12 2.22; H 6.67 6.82 1.64; N 0.25 3.22 1.34; H 0.90 3.97 1.57; H -0.05 2.73 2.18; N 4.03 8.56 1.34; H 3.72 8.07 2.18; H 4.68 9.32 1.58; N 6.58 1.34 1.41; H 6.29 0.81 2.23; H 7.21 2.11 1.66; N -0.98 6.70 1.40; H -1.27 6.17 2.23; H -0.35 7.47 1.65; N 3.50 2.25 1.39; H 3.79 2.77 2.22; H 2.89 1.46 1.63"}}, {"copies": 8, "per_nm²": 6.6, "each_further_copy_eV": {"rev-vdW-DF2": -0.34, "r²SCAN+rVV10": -0.53, "optB88-vdW": -0.35, "RPBE": 0.19, "range": "0.72 eV, 204% of their mean size (0.19 eV without RPBE)", "signs": "differ, but only by RPBE's"}, "mean_of_all_copies_eV": {"rev-vdW-DF2": -0.76, "r²SCAN+rVV10": -0.97, "optB88-vdW": -0.76, "RPBE": -0.25}, "in_rev-vdW-DF2": {"copies_by_their_bonds": {"N to 1 Co and 1 Si": 8}, "bonds_to_the_slab_Å": {"N–Co": "2.05 to 2.10", "N–Si": "1.80 to 1.83"}, "to_the_nearest_other_copy_Å": "3.22 to 3.47", "mean_bader_charge_e": -0.68, "work_function_eV": 2.57, "largest_move_of_a_slab_atom_Å": 0.2, "the_last_copy's_wavenumbers_cm-1": "190 311 561 647 691 776 1492 3315 3434", "structure_Å": "N 7.36 7.82 1.47; H 7.75 8.47 2.15; H 6.73 7.16 1.93; N 3.93 8.33 1.43; H 3.52 7.68 2.11; H 4.57 8.96 1.92; N 9.87 0.44 1.34; H 10.15 0.94 2.19; H 9.18 -0.27 1.59; N 3.42 2.10 1.33; H 3.64 2.53 2.23; H 2.79 1.30 1.47; N 6.56 1.36 1.38; H 6.27 0.84 2.21; H 7.20 2.12 1.61; N 5.26 4.92 1.36; H 5.99 5.59 1.63; H 4.98 4.41 2.20; N 0.32 3.32 1.30; H 0.99 4.09 1.43; H 0.08 2.91 2.20; N -0.96 6.73 1.39; H -1.24 6.20 2.21; H -0.31 7.49 1.63"}}, {"copies": 10, "per_nm²": 8.2, "each_further_copy_eV": {"rev-vdW-DF2": -0.23, "r²SCAN+rVV10": -0.43, "optB88-vdW": -0.26, "RPBE": 0.32, "range": "0.75 eV, 242% of their mean size (0.20 eV without RPBE)", "signs": "differ, but only by RPBE's"}, "mean_of_all_copies_eV": {"rev-vdW-DF2": -0.65, "r²SCAN+rVV10": -0.86, "optB88-vdW": -0.66, "RPBE": -0.13}, "in_rev-vdW-DF2": {"copies_by_their_bonds": {"N to 1 Co and 1 Si": 10}, "bonds_to_the_slab_Å": {"N–Co": "2.06 to 2.13", "N–Si": "1.82 to 1.83"}, "to_the_nearest_other_copy_Å": "3.20 to 3.24", "mean_bader_charge_e": -0.7, "work_function_eV": 2.17, "largest_move_of_a_slab_atom_Å": 0.22, "the_last_copy's_wavenumbers_cm-1": "239 278 508 560 682 740 1519 3356 3430", "structure_Å": "N 2.14 5.64 1.33; H 2.37 6.06 2.24; H 1.52 4.83 1.47; N 8.55 4.05 1.37; H 8.88 4.55 2.19; H 7.78 3.45 1.66; N -2.13 10.40 1.33; H -2.37 9.99 2.23; H -1.51 11.21 1.46; N 9.91 0.62 1.44; H 10.28 1.29 2.13; H 9.25 -0.01 1.89; N 5.22 4.72 1.44; H 4.85 4.06 2.13; H 5.89 5.35 1.89; N 7.31 7.61 1.41; H 7.58 8.15 2.24; H 6.62 6.92 1.68; N 0.93 9.39 1.38; H 1.21 9.94 2.20; H 0.13 8.82 1.67; N 6.57 1.29 1.37; H 6.23 0.78 2.19; H 7.34 1.89 1.68; N 4.03 8.43 1.41; H 3.76 7.90 2.24; H 4.73 9.13 1.68; N -0.94 6.65 1.39; H -0.13 7.21 1.68; H -1.22 6.10 2.20"}}, {"copies": 12, "per_nm²": 9.9, "each_further_copy_eV": {"rev-vdW-DF2": -0.05, "r²SCAN+rVV10": -0.07, "optB88-vdW": -0.1, "RPBE": 0.54, "range": "0.64 eV, 337% of their mean size (0.05 eV without RPBE)", "signs": "differ, but only by RPBE's"}, "mean_of_all_copies_eV": {"rev-vdW-DF2": -0.55, "r²SCAN+rVV10": -0.73, "optB88-vdW": -0.56, "RPBE": -0.02}, "in_rev-vdW-DF2": {"copies_by_their_bonds": {"N to 1 Co and 1 Si": 10, "N to 1 Si": 2}, "bonds_to_the_slab_Å": {"N–Co": "2.03 to 2.12", "N–Si": "1.82 to 1.85"}, "to_the_nearest_other_copy_Å": "2.95 to 3.21", "mean_bader_charge_e": -0.71, "work_function_eV": 2.17, "largest_move_of_a_slab_atom_Å": 0.23, "the_last_copy_is_bonded": "N to 1 Si", "the_last_copy's_wavenumbers_cm-1": "201 247 332 469 561 785 1464 3304 3414", "structure_Å": "N 5.25 4.85 1.41; H 4.88 4.27 2.17; H 5.82 5.59 1.82; N 2.31 5.85 1.41; H 2.68 6.43 2.17; H 1.71 5.13 1.81; N 9.76 0.30 1.34; H 10.00 0.76 2.22; H 9.18 -0.55 1.53; N 8.43 4.09 1.38; H 8.78 4.59 2.20; H 7.61 3.55 1.66; N -2.19 10.40 1.34; H -2.43 9.94 2.22; H -1.62 11.24 1.53; N 7.49 7.59 1.41; H 7.76 8.17 2.21; H 6.96 6.79 1.76; N 0.95 9.41 1.35; H 1.27 9.91 2.18; H 0.13 8.85 1.64; N 0.08 3.10 1.41; H -0.19 2.52 2.21; H 0.62 3.89 1.76; N 6.62 1.30 1.35; H 6.30 0.79 2.18; H 7.43 1.85 1.64; N 4.64 8.31 1.73; H 3.76 8.47 2.24; H 5.30 7.83 2.35; N -0.86 6.61 1.38; H -1.21 6.11 2.20; H -0.05 7.16 1.65; N 2.93 2.38 1.74; H 3.81 2.22 2.23; H 2.28 2.88 2.36"}}, {"copies": 16, "per_nm²": 13.2, "each_further_copy_eV": {"rev-vdW-DF2": 0.54, "r²SCAN+rVV10": 0.44, "optB88-vdW": 0.52, "RPBE": 1.32, "range": "0.88 eV, 125% of their mean size (0.10 eV without RPBE)", "signs": "agree"}, "mean_of_all_copies_eV": {"rev-vdW-DF2": -0.28, "r²SCAN+rVV10": -0.44, "optB88-vdW": -0.29, "RPBE": 0.31}, "in_rev-vdW-DF2": {"copies_by_their_bonds": {"N to 1 Co and 1 Si": 10, "N to 1 Si": 5, "N to 1 Co": 1}, "bonds_to_the_slab_Å": {"N–Co": "1.95 to 2.19", "N–Si": "1.79 to 1.87"}, "to_the_nearest_other_copy_Å": "2.62 to 2.94", "mean_bader_charge_e": -0.68, "work_function_eV": 2.49, "largest_move_of_a_slab_atom_Å": 0.38, "the_last_copy_is_bonded": "N to 1 Si", "the_last_copy's_wavenumbers_cm-1": "274 318 483 567 654 879 1438 3318 3446", "structure_Å": "N 7.01 0.62 1.76; H 7.79 1.20 2.07; H 6.15 1.02 2.16; N 8.01 5.80 1.36; H 8.63 5.45 2.09; H 7.47 6.64 1.73; N 4.19 1.43 1.89; H 4.02 0.54 2.37; H 3.68 2.14 2.42; N 3.03 4.15 1.33; H 3.72 4.01 2.07; H 2.12 4.38 1.73; N 6.85 8.19 1.82; H 5.90 8.32 2.17; H 7.44 8.88 2.30; N -0.38 4.69 1.42; H 0.30 3.94 1.68; H -0.99 4.85 2.23; N 1.72 6.68 1.85; H 2.57 6.37 2.34; H 0.97 6.06 2.16; N 9.88 0.21 1.27; H 10.12 0.55 2.21; H 9.29 -0.61 1.39; N 0.95 2.35 1.71; H 0.42 1.63 2.22; H 1.93 2.16 1.92; N 1.11 9.32 1.39; H 1.16 8.34 1.76; H 1.60 9.93 2.06; N 3.96 8.70 1.44; H 3.81 9.71 1.70; H 3.50 8.16 2.18; N -0.93 7.27 1.17; H -1.18 7.07 2.14; H -0.38 8.13 1.17; N -2.11 10.23 1.25; H -2.20 9.71 2.13; H -1.40 10.97 1.38; N 8.89 2.71 1.26; H 9.36 2.70 2.18; H 7.90 2.99 1.39; N 5.01 6.32 1.14; H 4.74 6.35 2.13; H 5.99 6.03 1.11; N 6.19 3.60 1.63; H 6.51 4.42 2.15; H 5.65 2.94 2.19"}}, {"copies": 17, "per_nm²": 14.0, "mean_of_all_copies_eV": {"rev-vdW-DF2": -0.19, "r²SCAN+rVV10": -0.32, "optB88-vdW": -0.22, "RPBE": 0.39}, "in_rev-vdW-DF2": {"copies_by_their_bonds": {"N to 1 Co and 1 Si": 8, "N to 1 Si": 6, "N to 1 Co": 2, "N to 2 Si": 1}, "bonds_to_the_slab_Å": {"N–Co": "1.95 to 2.17", "N–Si": "1.77 to 1.85"}, "to_the_nearest_other_copy_Å": "2.59 to 3.01", "mean_bader_charge_e": -0.7, "work_function_eV": 2.51, "largest_move_of_a_slab_atom_Å": 1.49, "the_last_copy_is_bonded": "N to 1 Co and 1 Si", "the_last_copy's_wavenumbers_cm-1": "202 321 520 670 729 777 1563 3185 3407", "structure_Å": "N -1.03 6.99 1.14; H -1.52 6.68 1.98; H -0.48 7.83 1.33; N 1.57 6.38 1.75; H 2.16 5.75 2.32; H 0.62 6.45 2.09; N 4.21 1.28 2.01; H 4.23 0.38 2.51; H 4.42 1.99 2.72; N 7.10 0.44 1.78; H 6.21 0.76 2.19; H 7.83 1.07 2.11; N -2.09 10.52 1.25; H -2.33 10.04 2.12; H -1.24 11.08 1.44; N -0.14 3.98 1.75; H 0.58 4.72 1.77; H -0.77 4.10 2.54; N 6.09 10.88 1.23; H 6.17 11.18 2.20; H 5.67 9.95 1.20; N 2.24 2.87 1.43; H 2.54 3.73 2.03; H 2.88 2.08 1.82; N 3.70 4.87 2.20; H 3.89 5.74 2.73; H 4.51 4.29 2.43; N 5.45 6.32 0.85; H 6.35 6.11 0.42; H 5.54 6.26 1.87; N 6.29 3.42 1.65; H 6.75 4.23 2.11; H 5.93 2.69 2.25; N 7.04 8.26 1.65; H 6.10 8.25 2.08; H 7.60 8.93 2.18; N 8.91 2.65 1.19; H 9.26 2.50 2.14; H 7.90 2.92 1.25; N 0.14 1.74 3.09; H 0.35 2.39 3.86; H 0.47 0.82 3.36; N 8.04 5.41 1.68; H 8.75 5.03 2.32; H 7.82 6.39 1.90; N 3.93 8.46 1.45; H 3.92 9.45 1.78; H 3.43 7.87 2.13; N 1.03 9.18 1.41; H 1.57 9.72 2.09; H 1.15 8.19 1.67"}}, {"copies": 18, "per_nm²": 14.8, "mean_of_all_copies_eV": {"rev-vdW-DF2": 0.01, "r²SCAN+rVV10": -0.08, "optB88-vdW": -0.01, "RPBE": 0.6}, "in_rev-vdW-DF2": {"copies_by_their_bonds": {"N to 1 Co and 1 Si": 7, "N to 1 Si": 6, "N to 2 Si": 2, "N to 1 Co": 2, "N to 1 Co and 2 Si": 1}, "bonds_to_the_slab_Å": {"N–Co": "1.95 to 2.09", "N–Si": "1.75 to 1.99"}, "to_the_nearest_other_copy_Å": "2.44 to 2.83", "mean_bader_charge_e": -0.71, "work_function_eV": 2.46, "largest_move_of_a_slab_atom_Å": 1.61, "the_last_copy_is_bonded": "N to 1 Co and 1 Si", "the_last_copy's_wavenumbers_cm-1": "270 404 588 675 813 983 1507 3166 3390", "structure_Å": "N 6.83 0.65 2.09; H 7.23 1.48 2.52; H 7.02 -0.18 2.66; N -0.21 5.45 1.77; H -0.14 6.33 2.30; H -0.85 4.80 2.25; N 2.40 5.75 1.33; H 1.53 5.34 1.73; H 2.87 6.32 2.03; N 9.78 0.78 1.71; H 10.06 -0.21 1.91; H 9.03 1.10 2.33; N 4.51 7.49 2.09; H 4.56 6.59 2.55; H 3.71 8.02 2.49; N 0.40 1.96 3.04; H -0.09 1.44 3.76; H 1.29 2.36 3.33; N 3.39 3.22 2.82; H 3.11 4.01 3.39; H 4.21 2.76 3.24; N 6.91 8.79 1.71; H 6.10 8.28 2.13; H 7.75 8.62 2.27; N 8.99 3.34 2.01; H 9.52 2.97 2.81; H 8.46 4.14 2.36; N 1.89 8.65 2.05; H 1.50 7.75 2.34; H 1.23 9.35 2.40; N 5.44 5.34 1.06; H 5.93 6.22 0.89; H 5.50 5.08 2.05; N -2.17 10.81 1.05; H -1.57 11.62 0.90; H -2.34 10.68 2.05; N 1.41 3.05 0.93; H 1.22 3.18 -0.11; H 0.97 3.90 1.35; N 4.25 9.53 0.78; H 4.46 9.56 1.77; H 5.12 9.73 0.26; N 8.15 6.06 1.39; H 8.90 5.92 2.08; H 7.34 6.46 1.85; N 4.28 0.59 1.40; H 5.17 0.62 1.98; H 3.45 0.55 2.00; N -1.13 8.27 1.18; H -1.42 8.38 2.16; H -0.11 8.17 1.15; N 6.28 2.90 1.10; H 6.06 3.11 2.08; H 7.29 2.69 1.07"}}], "denser_layers": "With 19 copies DFT's relaxations left no such layer: two copies came within bonding distance (5 starts). Beyond 17 in the cell further copies bind over 3.5 eV more weakly than a lone one in rev-vdW-DF2, so those rows are forced packings. A real layer may saturate well before that, or take up more by rebuilding the face further.", "lower_structures": ["In rev-vdW-DF2, with 17 in the cell, a start in which two copies came within bonding distance ended 2.27 eV a cell lower, so that layer is at best metastable.", "In rev-vdW-DF2, with 18 in the cell, a start in which two copies came within bonding distance ended 4.66 eV a cell lower, so that layer is at best metastable."], "whether_the_methods_agree_on_further_copies": {"margin_eV": 0.05, "on_each_member's_sign": {"agree": 4, "disagree": 3}, "on_each_pair's_order": {"agree": 20, "disagree": 0, "too_close_to_tell": 1}}, "doubts": ["Some of these results are doubtful; see the notes after them."], "notes_on_the_results": {"doubts": ["With 17, 18 in the cell, atoms of the slab move by up to 1.6 Å, which the listed structures don't show. So those energies include a lifting of atoms or a rebuilding of the face, which wasn't searched for itself. They can lie several eV a cell above the lowest, so no further copy's energy is listed between such a row and the next."]}, "run_times": ["a search for a fragment's layers with the learned potential PET-MAD (156 atoms): 8,427 s on 16 vCPUs (AMD EPYC).", "anneals by molecular dynamics, and relaxations with a learned potential, and not DFT, 10 runs (93 to 147 atoms): 108 to 153 s each on one shared H100.", "relaxations with a learned potential, and not DFT, 10 runs (93 to 147 atoms): 1 to 4 s each on one shared H100.", "rev-vdW-DF2 relaxation of a slab in our DFT code, 40 runs (90 to 147 atoms): 25 to 1,226 s each on 16 vCPUs (AMD EPYC, Intel Xeon).", "rev-vdW-DF2 single point on a slab in our DFT code, with a search for lower electronic states, 11 runs (90 to 144 atoms): 59 to 1,208 s each on 16 vCPUs (AMD EPYC, Intel Xeon).", "r²SCAN+rVV10 single point on a slab in our DFT code, with a search for lower electronic states, 10 runs (90 to 144 atoms): 126 to 492 s each on 16 vCPUs (AMD EPYC, Intel Xeon).", "optB88-vdW single point on a slab in our DFT code, with a search for lower electronic states, 10 runs (90 to 144 atoms): 76 to 230 s each on 16 vCPUs (AMD EPYC, Intel Xeon).", "RPBE single point on a slab in our DFT code, with a search for lower electronic states, 10 runs (90 to 144 atoms): 34 to 83 s each on 16 vCPUs (AMD EPYC, Intel Xeon).", "rev-vdW-DF2 force constants of an adsorbate by finite differences in our DFT code, 9 runs (93 to 144 atoms): 292 to 1,061 s each on 16 vCPUs (AMD EPYC, Intel Xeon)."]}